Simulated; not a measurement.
{"formula": "TiGeSi", "space_group": "C2/c", "property": "vacancy", "of": {"defect": "Si vacancy", "ends_as": "Ge on Si's site beside a vacancy of Ge", "charge": 0}, "method": {"name": "r²SCAN supercell, relaxed in a fixed cell", "program": "dft", "known_error": "In 25 pure metals the vacancy's energy was 0.3 eV from the measured one on average and up to 1.1 eV off; no alloy or metallic compound was checked, and of magnetic compounds only two oxides, whose O vacancies were 0.3 and 0.9 eV too high."}, "notes": ["It is in a supercell of 48 atoms that repeats every 9.8 Å.", "In the compound the chemical potential of Si is at most its element's, and wherever it is lower, the vacancy costs less by as much."], "values": {"formation_energy_with_its_atom_put_in_its_element_eV": 1.8, "the_same_with_no_atom_moved_eV": 2.26, "element_as": "Si (space group Fd-3m)", "change_of_net_moment_muB": 0.0}, "structure": {"cell": {"a": 4.901, "b": 8.438, "c": 4.963, "beta": 119.43}, "sites": [["Ti", "4e", 0, 0.1237, 0.25], ["Ge", "4e", 0, 0.7927, 0.25], ["Si", "4e", 0, 0.4634, 0.25]], "relaxed_in": "r²SCAN", "starting_structure": "an ordered model of a disordered alloy, made by putting other elements into a structure from the Materials Project or the Crystallography Open Database and relaxing it with the learned potential PET-OMat"}, "ground_state": {"method": "r²SCAN", "program": "dft", "energy_above_hull_meV_per_atom": 96, "magnetic_order": "none"}, "notes_on_the_results": {"notes": ["Relaxing moves the nearest atoms: 2 Si by 0.03 Å outwards on average; 5 Ti by 0.03 Å outwards on average; 3 Ge by between 2.62 Å inwards and 0.03 Å outwards. One Ge atom moves into the empty site and leaves its own, so the defect is an antisite beside a vacancy of Ge. The distances that shorten by 0.4 Å or more, to under 3.6 Å, are 1 Ge–Ti from 4.33 to 2.62 Å, 1 Ge–Ti from 5.64 to 3.01 Å, 1 Ge–Si from 3.23 to 2.53 Å, 1 Ge–Si from 4.73 to 2.71 Å, 2 Ge–Ge from 4.89 to 2.94 Å, 2 Ge–Ge from 4.30 to 3.30 Å and 1 more, which may include new bonds.", "A learned potential (PET-OMat) gave DFT its first guess. It also pushed the atoms around this vacancy to look for other minima, and found two low ones. One of those led DFT to the form that counts. Such a search can miss a still lower one. Also relaxed: the same site from another pushed guess, 0.05 eV higher (its largest move is Ge's 2.62 Å and its shortest new contact is Ge–Si at 2.54 Å); the same site from its first guess, 0.20 eV higher (its largest move is Ge's 0.20 Å). Part of that comparison is only on the relaxation's coarser k-points.", "The remaining notes are on the crystal's structure and ground state.", "Another structure of this formula, one from Alexandria in space group Cmcm, lies 40 meV per atom below the crystal."]}, "run_times": {"this_property": ["The learned potential PET-OMat, relaxations of a supercell with a vacancy (47 atoms, 1 defect position): 45 s on 16 vCPUs (AMD EPYC).", "r²SCAN relaxation in a fixed cell, 4 runs (3×3×3 k-mesh): from 36 s (47 atoms, 4 steps) to 61 s (47 atoms, 5 steps) on 16 vCPUs (AMD EPYC), summing to 3.0 min.", "r²SCAN single point, 10 runs: from 12 s (6 atoms, 1,536 k-points) to 2.6 min (47 atoms, 192 k-points) on 16 vCPUs (AMD EPYC), summing to 11 min.", "r²SCAN single point (6 atoms, 216 k-points): 7 s on 4 vCPUs (AMD EPYC).", "Together these used 4.0 vCPU-hours.", "Its runs, timed or not, include those on the perfect crystal, but not any shared ones behind its element's energy."]}}